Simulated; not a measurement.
{"formula": "La4Zr3O12", "space_group": "P1", "property": "point defect", "of": {"defect": "interstitial La"}, "method": {"name": "HSE06 supercell at one k-point, with the atoms held where r²SCAN left them after a search in PBEsol, and corrected for its size", "program": "VASP 6.6.1, with our DFT code for the band gap and the permittivities, and pydefect 0.10.1 for the correction"}, "notes": ["Charges from +3 to −3 were calculated, in a supercell of 57 atoms whose images lie 9.5 Å apart. There, at one mean-value k-point, away from Γ, VASP relaxed 19 defect structures with PBEsol, and then, with r²SCAN, the best at each charge that the defect held. A relaxation stops, often at its first step in the second functional, once it is predicted to gain under 4 meV more in the first or 8 meV in the second, and that gain is counted. One that runs out of steps may have up to 50 meV left. The size correction (after Kumagai and Oba) uses a static permittivity of 22 to 30 by axis.", "Each charge's spin was chosen at a k-point that splits degenerate levels, and in PBEsol unless another came close there, so a higher one may be the true one. Only its likeliest places were calculated, so a lower one may have been missed. Only the nearest neighbours are listed, so longer bonds may be left out.", "The remaining notes are on the crystal's structure and ground state.", "The gap in r²SCAN is typically 20 to 30% too narrow, by our tests."], "caution": "Some of these results are doubtful; see the notes after them.", "values": {"host_band_gap_eV": 5.47, "stable_charges": [3, 2, 1, 0, -1, -2, -3], "transition_levels": [{"charges": "+3/+2", "above_valence_band_eV": 4.18, "below_conduction_band_eV": 1.29}, {"charges": "+2/+1", "above_valence_band_eV": 4.55, "below_conduction_band_eV": 0.93}, {"charges": "+1/0", "above_valence_band_eV": 4.62, "below_conduction_band_eV": 0.85}, {"charges": "0/-1", "above_valence_band_eV": 4.84, "below_conduction_band_eV": 0.63}, {"charges": "-1/-2", "above_valence_band_eV": 5.1, "below_conduction_band_eV": 0.37}, {"charges": "-2/-3", "above_valence_band_eV": 5.25, "below_conduction_band_eV": 0.23}]}, "structure": {"cell": {"a": 6.622, "b": 6.635, "c": 6.638, "alpha": 98.03, "beta": 98.81, "gamma": 100.44}, "sites": [["La", "1a", 0, 0, 0], ["La", "1a", 0.0981, 0.2662, 0.5671], ["La", "1a", 0.4024, 0.788, 0.7201], ["La", "1a", 0.5629, 0.0938, 0.2636], ["Zr", "1a", 0.3245, 0.5352, 0.1561], ["Zr", "1a", 0.7177, 0.4068, 0.8758], ["Zr", "1a", 0.8445, 0.7008, 0.4631], ["O", "1a", 0.023, 0.3791, 0.9584], ["O", "1a", 0.1016, 0.9446, 0.6737], ["O", "1a", 0.1052, 0.5824, 0.4159], ["O", "1a", 0.275, 0.2513, 0.2676], ["O", "1a", 0.2855, 0.81, 0.0546], ["O", "1a", 0.3974, 0.4544, 0.8392], ["O", "1a", 0.5244, 0.7588, 0.4076], ["O", "1a", 0.6384, 0.0971, 0.9184], ["O", "1a", 0.663, 0.4872, 0.1846], ["O", "1a", 0.7522, 0.3183, 0.5696], ["O", "1a", 0.7701, 0.6994, 0.7692], ["O", "1a", 0.8801, 0.9529, 0.3097]], "relaxed_in": "r²SCAN", "starting_structure": "a guess, made by putting other elements into another crystal's structure, and relaxing or resizing it with learned potentials"}, "ground_state": {"method": "r²SCAN", "program": "our DFT code", "energy_above_hull_meV_per_atom": 65, "magnetic_order": "none"}, "notes_on_the_results": {"notes": ["VASP then ran HSE06 on seven of the defect's structures and on the perfect cell, with the atoms held. Those are the states that were stable in r²SCAN or might become so, with any other spin that lay lowest in PBEsol but that neither of the two could hold, and the hybrid hasn't tested any other charge. The valence-band top is the perfect cell's highest level, moved by r²SCAN's step from its k-point to the true top, and the gap of 5.5 eV is HSE06's by our DFT code.", "As the Fermi level rises through the gap, the defect's charge goes from +3 to +2, then +1, then 0, then −1, then −2, then −3. (+3/+2) lies 4.18 eV above the valence-band top and 1.29 eV below the conduction-band bottom. (+2/+1) lies 4.55 eV above the valence-band top and 0.93 eV below the conduction-band bottom. (+1/0) lies 4.62 eV above the valence-band top and 0.85 eV below the conduction-band bottom. (0/−1) lies 4.84 eV above the valence-band top and 0.63 eV below the conduction-band bottom. (−1/−2) lies 5.10 eV above the valence-band top and 0.37 eV below the conduction-band bottom. (−2/−3) lies 5.25 eV above the valence-band top and 0.23 eV below the conduction-band bottom.", "Counting from the valence-band top, the study from r²SCAN's energies, in the same gap, has (+3/+2) at 4.12 eV; (+2/+1) at 4.36 eV; (+1/0) at 4.54 eV; (0/−1) at 4.75 eV; (−1/−2) at 4.96 eV; (−2/−3) at 5.10 eV.", "At a charge of +3, it has 6 O at 2.24 to 2.43 Å, and one O atom has moved 0.7 Å off its site. At a charge of +2, with one unpaired electron and 58% of the atoms' spin on one La and one Zr, it has 6 O at 2.25 to 2.51 Å, and 2 O atoms have moved 0.6 to 0.8 Å off their sites. At a charge of +1, it has 6 O at 2.30 to 2.51 Å. At a charge of 0, with one unpaired electron and 49% of the atoms' spin on two La, it has 6 O at 2.31 to 2.51 Å. At a charge of −1, with two unpaired electrons and 67% of the atoms' spin on one La and two Zr, it has 6 O at 2.33 to 2.61 Å.", "At a charge of −1 at least one starting structure didn't settle, or rearranged the whole cell, and is left out. Where La has a partly filled d or f shell, its levels are less sure, since its structures and spins come from semilocal functionals, and a hybrid too can misplace such a shell. Much of the conduction-band bottom lies on La, whose 4f levels r²SCAN misplaces, so the defect's levels are less sure than usual. That near the conduction-band bottom, and at so high a charge, (−2/−3) may not lie in the gap at all, given the error of the correction for the cell's size.", "In r²SCAN another spin lay about as low at a charge of 0. The hybrid may not have been run with that spin, so such a charge may be more stable than it seems here.", "The charges +1, 0 and −2 are stable by 0.11 eV at most, which is within this method's error, so they may not all be stable. In the study in r²SCAN, the last electron at a charge of −1, −2 and −3 is bound hardly more deeply, if at all, than one that traps itself in the perfect crystal, which gains 0.66 eV with its self-interaction avoided. So it may belong or pass to the host, and those charges may not be stable. HSE06 often makes so wide a gap too narrow, by a few tenths of an eV or, in the widest, by over 2 eV, so levels may lie further from one edge or both than is given, and one just inside the true gap may be missed.", "The remaining notes are on the crystal's structure and ground state.", "Another structure of this formula, one built by analogy with a form of Y₄Zr₃O₁₂, in space group P-1, lies 24 meV per atom below the crystal."], "on_the_method": {"known_error": "This sort of defect wasn't checked systematically, but donors' levels deeper than 0.1 eV were 0.3 eV from measured ones on average, and anion vacancies' 0.5 eV."}}, "run_times": {"this_property": ["Our DFT code, r²SCAN single point (19 atoms, 36 k-points): 22 s on 4 vCPUs (AMD EPYC).", "Our DFT code, HSE06 single point with band energies (19 atoms, 3×3×3 k-mesh, bands at 6 k-points): 2.9 min on 16 vCPUs (AMD EPYC).", "Our DFT code, r²SCAN single point with band energies (19 atoms, 75 k-points, bands at 4 k-points): 12 s on 16 vCPUs (AMD EPYC).", "Our DFT code, r²SCAN DFPT Γ-point phonons, permittivity and Born charges with their ground state (19 atoms, 36 k-points, further k-points of its own for the field's response): 81 s on 16 vCPUs (AMD EPYC).", "pydefect, finite-size charge corrections, 28 runs: 2 to 4 s each on 4 vCPUs, summing to 68 s.", "Its runs, timed or not, include those on the perfect crystal, and the semilocal search for the defect's structures."]}}